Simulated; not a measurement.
{"material": "amorphous SiO₂/largely crystalline HfO₂ with an oxide layer of 75% Ge and 25% Pr", "family": "dipole layers between amorphous silica and largely crystalline hafnia", "design": {"dopant": "Ge", "codopant": "Pr", "share": 25}, "added_cations_1e14_per_cm2": {"Ge": 5.44, "Pr": 1.81}, "method": "Learned potentials made this structure. NEP89 quenched the two films, and PET-MAD relaxed them, and then, with every mass set to 25 u, melted the middle of the stack at 5000 K, held it at 3200 K for 4.5 ps, cooled it to 1400 K in 9 ps and then to 100 K, and relaxed it. r²SCAN in our DFT code at 500 eV (PAW, Γ point, dipole correction) then relaxed it for up to 12 steps, towards 0.12 eV/Å. Atoms tagged 0 stayed where the potentials put them, and those tagged 2 moved as one body. The undoped stacks' and crystalline oxides' values were calculated beforehand in our DFT code, with the same PAW files. A threshold shift is the vacuum step of a blank, which is the same stack with a layer of HfO₂, less this stack's. The learned potential is poor for open 4f shells, so it melted La in place of Pr, and only the DFT relaxation tells the two apart. There Pr is trivalent, with its 4f electrons held in the core, so their levels are left out of the gap.", "check_against_measurements": "This method missed its check: for six elements, differences between mean shifts were 0.32 V off, where 0.25 was allowed and predicting no change gives 0.44. That supports a large change's direction, and not its size. The other quantities are unchecked. No measured shift was compared for Ge. No measured shift was compared for Pr.", "limits": "There is no silicon channel, gate metal or fixed charge, and the layer was put at the interface by hand. The potentials have no explicit long-range electrostatics. PET-MAD's energies favour large dipoles more than r²SCAN's do, so it probably exaggerates differences between layers. The slab's free faces can set its gap. The melt's height is fixed by an assumed volume for each oxide, which the added thickness mostly repeats.", "note": "This is one small glass. Its step scatters from glass to glass by 0.6 to 1.2 V, depending on the layer, so only the mean of many is a prediction. A state's shares are as our DFT code divides it among the atoms, and another division would give other shares.", "caution": "Some of these results are doubtful; see the notes after them.", "zero_of_the_shifts": "The blank only adds HfO₂ to HfO₂, which should shift nothing, yet its vacuum step lies 0.26 ± 0.05 V from that of the stack with no layer, for an unknown cause. So the zero of these shifts is unsure by about that much, and those from the blank were mostly more negative than the measured ones. This layer's mean shift is negative from the blank and positive from the stack with no layer, so the calculation doesn't show which way it moves a threshold.", "threshold_shift_of_all_cells_V": {"mean": -0.194, "standard_error": 0.071, "cells": 126, "mean_from_the_stack_with_no_layer": 0.079}, "r2SCAN": {"vacuum_step_hafnia_less_silica_eV": -1.287, "slab_gap_eV": 4.195, "highest_filled_state_shares": {"O": 0.96, "Si": 0.01, "Hf": 0.02, "Ge": 0.01, "Pr": 0.01}, "lowest_empty_state_shares": {"O": 0.58, "Si": 0.02, "Hf": 0.14, "Ge": 0.25, "Pr": 0.02}, "threshold_shift_V": -0.306, "largest_force_left_eV_per_angstrom": 0.483, "dopants": {"Ge": {"effective_coordination_number": 4.33, "oxygen_bond_angstrom": 1.793, "share_of_its_oxygens_on_Si": 0.19, "share_of_its_oxygens_on_Hf": 0.52}, "Pr": {"effective_coordination_number": 6.09, "oxygen_bond_angstrom": 2.415, "share_of_its_oxygens_on_Si": 0.29, "share_of_its_oxygens_on_Hf": 0.64}}, "Si_O_Si_bridges": 45, "oxygens_on_one_Si": 6, "O_O_bonds": 0}, "structure_from_the_learned_potentials": {"cell_angstrom": [10.5, 10.5, 29.0], "elements": "O O O Si O O Si O O Si Si Si O O Si Si O Si O Si O Si Si Si O O Si O Si O O O Si Si O O Si O O Si O O Si O O O O O O O O O O Si O Si Si O O Si O O O O O O O O Si O O O O O O O Hf Hf Hf Hf Hf Hf O Hf O Hf O O O O Hf O Hf O O O Hf O O Hf O O O O O O Hf Hf O O O O Hf Hf O O O O O O O O O O Hf O O O O O Hf Hf Hf Hf O Hf O Hf O O O O O Hf O Ge O O O Ge Ge Ge O O O Ge O O O O O Pr Ge O O Pr O", "tags": "10010000100000111011110111110010001010000100001011110011000110000111010121122221211111121222112222112211111121212121211121222121221122221212122111111111111111111111111", "positions_angstrom": [[3.346, 9.228, 12.171], [1.394, 6.51, 7.373], [8.62, 4.161, 5.115], [0.663, 6.487, 10.935], [8.257, 10.079, 8.655], [5.277, 7.773, 5.587], [3.845, 8.242, 6.155], [9.301, 0.424, 6.554], [5.335, 8.155, 10.192], [4.896, 7.31, 8.866], [1.675, 0.043, 8.741], [8.517, 4.153, 8.243], [9.757, 8.275, 7.287], [2.667, 0.768, 7.704], [7.588, 0.62, 9.853], [7.512, 2.665, 12.006], [5.908, 2.449, 11.876], [6.628, 7.547, 6.441], [4.262, 5.916, 9.468], [2.623, 0.164, 11.919], [4.09, 2.362, 9.842], [6.657, 8.344, 11.162], [4.367, 3.67, 6.158], [2.819, 7.756, 12.581], [1.927, 0.346, 13.446], [9.86, 5.788, 11.58], [8.341, 5.554, 11.048], [6.297, 6.062, 16.661], [2.022, 5.938, 5.99], [6.277, 7.185, 8.008], [7.073, 9.88, 10.795], [3.202, 4.806, 6.024], [3.911, 0.792, 6.693], [8.727, 9.536, 7.205], [6.593, 1.863, 9.337], [3.847, 7.892, 7.759], [2.818, 0.669, 14.794], [3.892, 2.138, 5.735], [4.679, 3.568, 7.747], [0.535, 7.675, 8.093], [0.061, 2.708, 6.284], [7.739, 4.3, 11.887], [7.195, 4.681, 5.786], [7.486, 8.92, 6.373], [1.434, 8.998, 8.337], [0.747, 5.16, 5.273], [4.162, 6.867, 18.61], [3.81, 9.864, 5.912], [0.122, 7.171, 9.572], [8.312, 1.617, 10.999], [6.571, 8.335, 12.791], [3.523, 1.48, 12.05], [7.202, 4.192, 7.324], [10.064, 4.243, 5.935], [7.581, 6.991, 10.943], [3.475, 5.51, 10.842], [5.148, 2.332, 8.676], [7.341, 6.294, 5.724], [0.371, 0.977, 8.54], [4.4, 2.633, 11.4], [1.998, 0.113, 10.391], [2.702, 7.331, 5.401], [9.688, 4.899, 7.386], [8.979, 2.593, 8.36], [5.714, 4.137, 5.308], [1.869, 5.453, 10.572], [3.931, 4.16, 11.596], [8.32, 4.968, 9.559], [9.943, 1.676, 7.408], [1.3, 7.553, 12.005], [5.21, 1.019, 7.689], [2.905, 7.451, 14.188], [9.75, 0.86, 23.885], [2.763, 9.279, 20.29], [8.06, 1.525, 18.28], [1.001, 3.254, 21.869], [2.754, 4.671, 22.35], [1.001, 2.008, 23.456], [8.007, 7.253, 23.46], [10.052, 5.885, 18.574], [6.253, 4.672, 22.349], [7.971, 2.95, 19.726], [5.984, 3.521, 15.431], [8.137, 8.111, 19.75], [1.263, 4.401, 18.121], [2.516, 0.735, 17.639], [4.281, 4.423, 18.226], [8.012, 8.502, 21.877], [6.095, 1.896, 19.766], [1.003, 5.781, 22.069], [9.754, 9.917, 22.363], [1.005, 8.503, 21.876], [0.978, 3.0, 19.687], [1.033, 5.156, 14.44], [9.757, 8.549, 23.839], [2.752, 8.551, 23.833], [8.002, 2.006, 23.455], [2.751, 3.304, 23.825], [4.594, 1.679, 17.436], [6.077, 5.738, 18.678], [9.752, 3.302, 23.83], [4.502, 0.533, 22.066], [9.746, 9.685, 20.154], [9.895, 7.924, 17.871], [6.226, 7.292, 20.0], [9.884, 7.139, 20.251], [4.594, 8.527, 19.805], [6.328, 0.369, 18.394], [4.504, 5.785, 22.062], [7.248, 3.969, 18.061], [6.25, 3.302, 23.82], [2.73, 4.423, 20.211], [2.751, 9.919, 22.359], [7.534, 4.541, 16.252], [2.757, 6.108, 23.878], [6.179, 4.401, 20.263], [8.005, 0.529, 22.07], [9.742, 4.366, 19.98], [6.691, 0.948, 16.026], [9.459, 5.148, 16.727], [2.752, 0.863, 23.881], [1.212, 9.881, 18.299], [1.0, 0.531, 22.072], [4.5, 3.259, 21.866], [6.252, 9.92, 22.358], [2.804, 1.848, 19.445], [6.254, 6.109, 23.877], [4.608, 9.647, 18.114], [8.008, 3.254, 21.868], [8.005, 5.782, 22.066], [9.707, 0.365, 18.431], [4.42, 3.072, 19.735], [4.501, 2.009, 23.45], [4.506, 7.255, 23.456], [9.753, 6.107, 23.882], [9.754, 4.668, 22.354], [6.165, 9.824, 20.223], [1.004, 7.254, 23.461], [7.909, 2.384, 13.527], [6.255, 8.551, 23.83], [1.563, 6.708, 18.967], [4.504, 8.507, 21.874], [6.25, 0.862, 23.879], [0.937, 8.462, 19.753], [0.755, 8.006, 15.51], [9.747, 8.555, 16.211], [2.106, 1.74, 15.807], [0.715, 1.83, 17.938], [8.046, 6.317, 18.759], [5.27, 2.013, 15.817], [7.342, 8.884, 14.286], [8.084, 1.332, 14.934], [5.99, 8.97, 15.314], [8.272, 10.354, 14.002], [9.787, 1.873, 20.006], [2.797, 5.527, 18.373], [7.835, 9.514, 18.292], [8.85, 2.65, 15.816], [2.694, 6.094, 16.542], [9.668, 10.302, 16.401], [4.286, 1.36, 14.523], [0.514, 3.476, 15.936], [1.646, 6.561, 15.153], [2.999, 9.994, 15.911], [8.537, 7.851, 15.111], [4.374, 7.973, 16.259], [3.79, 6.668, 11.918]]}, "structure_after_r2SCAN": {"cell_angstrom": [10.5, 10.5, 29.0], "elements": "O O O Si O O Si O O Si Si Si O O Si Si O Si O Si O Si Si Si O O Si O Si O O O Si Si O O Si O O Si O O Si O O O O O O O O O O Si O Si Si O O Si O O O O O O O O Si O O O O O O O Hf Hf Hf Hf Hf Hf O Hf O Hf O O O O Hf O Hf O O O Hf O O Hf O O O O O O Hf Hf O O O O Hf Hf O O O O O O O O O O Hf O O O O O Hf Hf Hf Hf O Hf O Hf O O O O O Hf O Ge O O O Ge Ge Ge O O O Ge O O O O O Pr Ge O O Pr O", "tags": "10010000100000111011110111110010001010000100001011110011000110000111010121122221211111121222112222112211111121212121211121222121221122221212122111111111111111111111111", "positions_angstrom": [[2.971, 9.357, 12.27], [1.394, 6.51, 7.373], [8.62, 4.161, 5.115], [0.534, 6.438, 10.836], [8.257, 10.079, 8.655], [5.277, 7.773, 5.587], [3.845, 8.242, 6.155], [9.301, 0.424, 6.554], [5.26, 8.301, 10.082], [4.896, 7.31, 8.866], [1.675, 0.043, 8.741], [8.517, 4.153, 8.243], [9.757, 8.275, 7.287], [2.667, 0.768, 7.704], [7.593, 0.614, 9.884], [7.542, 2.662, 12.104], [5.911, 2.476, 12.041], [6.628, 7.547, 6.441], [4.254, 6.003, 9.647], [2.417, 0.326, 11.896], [4.164, 2.461, 9.902], [6.521, 8.373, 11.116], [4.367, 3.67, 6.158], [2.392, 7.899, 12.574], [1.326, 0.702, 13.081], [9.766, 5.713, 11.494], [8.223, 5.555, 11.032], [4.857, 6.656, 16.492], [2.022, 5.938, 5.99], [6.277, 7.185, 8.008], [7.122, 9.854, 10.82], [3.202, 4.806, 6.024], [3.911, 0.792, 6.693], [8.727, 9.536, 7.205], [6.586, 1.833, 9.357], [3.847, 7.892, 7.759], [1.692, 1.188, 14.595], [3.892, 2.138, 5.735], [4.679, 3.568, 7.747], [0.535, 7.675, 8.093], [0.061, 2.708, 6.284], [7.651, 4.31, 11.89], [7.195, 4.681, 5.786], [7.486, 8.92, 6.373], [1.434, 8.998, 8.337], [0.747, 5.16, 5.273], [2.802, 7.456, 18.513], [3.81, 9.864, 5.912], [-0.006, 7.063, 9.462], [8.288, 1.615, 11.052], [6.014, 8.332, 12.634], [3.555, 1.448, 12.053], [7.202, 4.192, 7.324], [10.064, 4.243, 5.935], [7.448, 6.995, 11.011], [3.395, 5.584, 10.991], [5.148, 2.332, 8.676], [7.341, 6.294, 5.724], [0.371, 0.977, 8.54], [4.416, 2.674, 11.487], [1.968, 0.208, 10.338], [2.702, 7.331, 5.401], [9.688, 4.899, 7.386], [8.979, 2.593, 8.36], [5.714, 4.137, 5.308], [1.809, 5.451, 10.597], [3.917, 4.217, 11.69], [8.185, 4.984, 9.532], [9.943, 1.676, 7.408], [1.015, 7.67, 11.761], [5.21, 1.019, 7.689], [1.95, 7.775, 14.148], [8.365, 1.482, 23.693], [1.401, 9.912, 20.063], [6.702, 2.177, 18.156], [-0.384, 3.875, 21.678], [1.368, 5.293, 22.159], [-0.385, 2.63, 23.265], [6.621, 7.875, 23.268], [8.672, 6.539, 18.318], [4.867, 5.294, 22.158], [6.585, 3.603, 19.559], [4.753, 4.041, 15.228], [6.717, 8.771, 19.583], [-0.088, 5.052, 17.851], [1.109, 1.424, 17.368], [2.895, 5.041, 18.044], [6.627, 9.124, 21.686], [4.729, 2.505, 19.628], [-0.383, 6.403, 21.878], [8.368, 10.539, 22.171], [-0.381, 9.124, 21.685], [-0.368, 3.691, 19.441], [-0.225, 5.779, 14.363], [8.371, 9.171, 23.648], [1.367, 9.173, 23.641], [6.617, 2.628, 23.263], [1.365, 3.925, 23.634], [3.335, 2.264, 17.3], [4.712, 6.362, 18.509], [8.366, 3.924, 23.639], [3.116, 1.154, 21.875], [8.399, 10.337, 19.983], [8.822, 8.571, 17.556], [4.864, 7.88, 19.86], [8.474, 7.815, 19.987], [3.238, 9.126, 19.629], [5.009, 0.982, 18.248], [3.118, 6.407, 21.87], [5.875, 4.622, 17.924], [4.864, 3.924, 23.629], [1.34, 5.014, 20.022], [1.365, 10.541, 22.168], [6.184, 5.144, 16.097], [1.372, 6.73, 23.687], [4.805, 5.014, 20.082], [6.619, 1.151, 21.879], [8.358, 5.014, 19.74], [5.484, 1.363, 15.965], [8.115, 5.731, 16.496], [1.366, 1.484, 23.69], [-0.169, 10.593, 18.092], [-0.386, 1.152, 21.88], [3.114, 3.881, 21.675], [4.866, 10.542, 22.167], [1.415, 2.494, 19.185], [4.868, 6.731, 23.686], [3.448, 10.139, 17.908], [6.622, 3.875, 21.677], [6.619, 6.404, 21.875], [8.373, 1.066, 18.336], [3.057, 3.67, 19.528], [3.115, 2.63, 23.259], [3.12, 7.877, 23.265], [8.367, 6.729, 23.691], [8.368, 5.29, 22.163], [4.867, 10.394, 20.048], [-0.382, 7.876, 23.27], [8.148, 2.486, 13.612], [4.869, 9.173, 23.639], [0.202, 7.286, 18.935], [3.118, 9.129, 21.683], [4.864, 1.484, 23.688], [-0.426, 9.098, 19.537], [-0.491, 8.708, 15.046], [8.571, 9.206, 15.941], [0.698, 2.217, 15.418], [-0.667, 2.534, 17.642], [6.68, 7.062, 18.444], [4.147, 2.519, 15.708], [6.073, 9.309, 14.067], [7.151, 1.615, 15.029], [4.504, 9.358, 14.686], [6.761, 10.883, 13.78], [8.484, 2.506, 19.811], [1.408, 6.158, 18.195], [6.603, 10.171, 18.103], [7.33, 3.272, 15.789], [1.318, 6.92, 16.486], [8.318, 11.052, 16.077], [3.085, 1.996, 14.461], [-0.969, 3.971, 15.55], [0.432, 7.207, 14.968], [1.774, 10.588, 15.805], [7.21, 8.475, 15.162], [3.172, 8.504, 16.165], [3.458, 6.756, 12.129]]}, "notes_on_the_results": {"known_limit": "Where our DFT code holds a lanthanide's 4f shell in the core, it uses pslibrary's PAW files with an added f projector. That projector was set by agreement with VASP, so a repeat in VASP isn't wholly independent. "}, "run_times": ["melt and quench of 2 cells with the learned potential PET-MAD, 64 runs (167 atoms): 2,354 to 7,652 s each on 4 vCPUs (AMD EPYC, Intel Xeon).", "r²SCAN relaxation in our DFT code, 128 runs (167 atoms): 115 to 1,089 s each on 16 vCPUs (AMD EPYC, Intel Xeon).", "HSE06 single point in our DFT code, 4 runs (167 atoms): 449 to 905 s each on 16 vCPUs (AMD EPYC, Intel Xeon)."]}